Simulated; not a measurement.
{"formula": "CaMg3", "space_group": "Fm-3m", "property": "plasma frequency and Fermi velocity", "method": {"name": "r²SCAN", "program": "The DFT code and BoltzTraP2 26.3.1", "known_error": "In our tests on 28 metals, its plasma frequencies missed the measured ones by 13% in the median and were mostly too high, most of all in the magnets Fe and FeSn, at 1.7 and 2.6 times the measured."}, "notes": ["BoltzTraP2 interpolated the bands from 172 irreducible k-points. The sums over the Fermi surface are at 300 K, without spin–orbit coupling. The plasma frequency is Drude's, unscreened. All electrons are taken to have one mean free path λ, which isn't calculated. Correlations that make electrons heavier are left out."], "caution": "The crystal's structure or ground state is in some doubt; see the notes after the results.", "values": {"plasma_frequency_eV": 5.1, "rms_fermi_velocity_1e5_m_per_s": 7.51, "resistivity_times_mean_free_path_1e-16_ohm_m2": 15.1}, "structure": {"cell": {"a": 7.462}, "sites": [["Ca", "4a", 0, 0, 0], ["Mg", "4b", 0.5, 0.5, 0.5], ["Mg", "8c", 0.25, 0.25, 0.25]], "relaxed_in": "r²SCAN", "starting_structure": "a calculated one from the Materials Project"}, "ground_state": {"method": "r²SCAN", "program": "dft", "energy_above_hull_meV_per_atom": 44, "magnetic_order": "none"}, "notes_on_the_results": {"notes": ["On their own k-mesh, these sums have 0.46 states per eV and atom at the Fermi level.", "The remaining notes are on the crystal's structure and ground state.", "Learned potentials relaxed some other structures of this formula and put them higher, and DFT didn't calculate them, so one may still be lower."]}, "run_times": {"this_property": ["r²SCAN single point with band energies, 5 runs (4 atoms, 432 k-points): from 5 s (bands at 35 k-points) to 13 s (bands at 320 k-points) on 4 vCPUs (AMD EPYC), summing to 45 s.", "BoltzTraP2, band interpolation and Boltzmann transport, 3 runs (4 atoms): from 7 s (5 bands, 73 irreducible k-points) to 9 s (5 bands, 172 irreducible k-points) on 4 vCPUs (AMD EPYC), summing to 25 s.", "Together these used 4.7 vCPU-minutes."]}}